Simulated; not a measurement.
{"formula": "Cu5Au7Sn", "space_group": "Imm2", "property": "orbital make-up of the electronic states", "method": {"name": "r²SCAN, with Löwdin's projections of the states", "program": "our DFT code", "known_error": "In our tests on 61 crystals, our DFT code and VASP agreed within 0.05 eV on a centre and 1 point on a share nine times in ten, but another choice of orbitals often changes a share by 10 to 60% of itself, and typically moves a centre by 0.1 eV, or by 0.3 for an early metal's d and 0.7 for a metal's p."}, "notes": ["Our DFT code projects the states on free atoms' orbitals, made orthogonal by Löwdin's method, and our own script averages over energy, so counts and shares are approximate.", "A shell's centre is the mean energy of the middle 80% of its filled states, over all its element's atoms, and its marks are the means around their 10% and 90% points. Its count includes its share of the bonds, so a formally empty shell has one too.", "Energies are from the Fermi level, and states are counted down to −12 eV, or −17 for Sn 5s and Sn 5p. A shell may have gaps between its marks, so its centre is a mean and needn't be a level. Weight in a distant band can pull a mark far out, and the centre too.", "Densities of states are of both spins, and are converged to about 5%, except beside narrow peaks and in dips. Those at the Fermi level are averaged over about 0.1 eV, so beside a steep edge they take in its tail.", "These states are calculated without spin–orbit coupling, which would split Au 5d and Sn 5p."], "caution": "Some of these results are doubtful; see the notes after them.", "values": {"filled_shells": {"Cu 3d": {"electrons_per_atom": 9.8, "centre_eV": -2.6, "lower_mark_eV": -4.5, "upper_mark_eV": -1.7}, "Au 5d": {"electrons_per_atom": 9.7, "centre_eV": -4.57, "lower_mark_eV": -6.3, "upper_mark_eV": -2.3}, "Sn 5s": {"electrons_per_atom": 1.8, "centre_eV": -6.65, "lower_mark_eV": -9.5, "upper_mark_eV": -1.2}, "Sn 5p": {"electrons_per_atom": 2.6, "centre_eV": -4.01, "lower_mark_eV": -7.1, "upper_mark_eV": -0.6}}, "states_at_the_fermi_level_per_eV_per_atom": 0.28, "mean_states_per_eV_per_atom_in_ranges_from_the_fermi_level": {"−1.5 to 0 eV": 0.36, "−0.3 to 0 eV": 0.29, "0 to 0.3 eV": 0.29, "0 to 1.5 eV": 0.29}, "shares_at_the_fermi_level_percent": {"Au 5d": 16, "Sn 5p": 14, "Cu 3d": 14, "Sn 5s": 1, "the rest": 55}, "states_at_the_fermi_level_per_eV_per_atom_of_its_element": {"Cu 3d": 0.099, "Au 5d": 0.082, "Sn 5s": 0.052, "Sn 5p": 0.5}}, "structure": {"cell": {"a": 5.287, "b": 8.804, "c": 9.02}, "sites": [["Cu", "2a", 0, 0, 0], ["Cu", "8e", 0.2507, 0.2427, 0.0103], ["Au", "2a", 0, 0, 0.521], ["Au", "2b", 0, 0.5, 0.611], ["Au", "2b", 0, 0.5, 0.9409], ["Au", "4d", 0, 0.1666, 0.2531], ["Au", "4d", 0, 0.1956, 0.766], ["Sn", "2b", 0, 0.5, 0.2898]], "relaxed_in": "r²SCAN", "starting_structure": "a calculated one from the Alexandria database"}, "ground_state": {"method": "r²SCAN", "program": "our DFT code", "energy_above_hull_meV_per_atom": 71, "magnetic_order": "none"}, "notes_on_the_results": {"notes": ["Within 1.5 eV of the Fermi level the density of states, per eV and atom and averaged over about 0.1 eV, is highest (0.71) at the lower end of that range. Within 1.5 eV of the Fermi level it is lowest (0.24) at the upper end of that range.", "The rest of the states lies in shells that aren't named, such as most elements' outer s, or in no orbital, as between the atoms. At the Fermi level it is so large that the named shells are a poor description. Most metals' empty p shells aren't projected on, so their neighbours' counts and shares take in part of that weight."]}, "run_times": {"this_property": ["Our DFT code, r²SCAN single point with density of states (13 atoms, 8×8×8 k-mesh, 15×15×15 k-mesh for the density of states): 3.9 min on 16 vCPUs (Intel Xeon)."]}}